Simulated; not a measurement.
{"material": "amorphous SiO₂/largely crystalline HfO₂ with an oxide layer of 75% Li and 25% Eu", "family": "dipole layers between amorphous silica and largely crystalline hafnia", "design": {"dopant": "Li", "codopant": "Eu", "share": 25}, "added_cations_1e14_per_cm2": {"Eu": 1.81, "Li": 5.44}, "method": "Learned potentials made this structure. NEP89 quenched the two films, and PET-MAD relaxed them, and then, with every mass set to 25 u, melted the middle of the stack at 5000 K, held it at 3200 K for 4.5 ps, cooled it to 1400 K in 9 ps and then to 100 K, and relaxed it. r²SCAN in VASP at 420 eV (PAW, Γ point, dipole correction) then relaxed it for up to 12 steps, towards 0.12 eV/Å. Atoms tagged 0 stayed where the potentials put them, and those tagged 2 moved as one body. A threshold shift is the vacuum step of a blank, which is the same stack with a layer of HfO₂, less this stack's. The learned potential is poor for open 4f shells, so it melted Y in place of Eu, and only the DFT relaxation tells the two apart. There Eu is trivalent, with its 4f electrons held in the core, so their levels are left out of the gap. Our DFT code has no PAW file of Eu, Gd or Yb with 4f in the core, so VASP calculated these cells. The undoped ones are our DFT code's.", "check_against_measurements": "This method missed its check: for six elements, differences between mean shifts were 0.32 V off, where 0.25 was allowed and predicting no change gives 0.44. That supports a large change's direction, and not its size. The other quantities are unchecked. No measured shift was compared for Eu. No measured shift was compared for Li.", "limits": "There is no silicon channel, gate metal or fixed charge, and the layer was put at the interface by hand. The potentials have no explicit long-range electrostatics. PET-MAD's energies favour large dipoles more than r²SCAN's do, so it probably exaggerates differences between layers. The slab's free faces can set its gap. The melt's height is fixed by an assumed volume for each oxide, which the added thickness mostly repeats.", "note": "This is one small glass. Its step scatters from glass to glass by 0.6 to 1.2 V, depending on the layer, so only the mean of many is a prediction. A state's shares are of its weight inside VASP's PAW spheres, and another division would give other shares.", "zero_of_the_shifts": "The blank only adds HfO₂ to HfO₂, which should shift nothing, yet its vacuum step lies 0.26 ± 0.05 V from that of the stack with no layer, for an unknown cause. So the zero of these shifts is unsure by about that much, and those from the blank were mostly more negative than the measured ones.", "threshold_shift_of_all_cells_V": {"mean": -0.708, "standard_error": 0.075, "cells": 128, "mean_from_the_stack_with_no_layer": -0.443}, "r2SCAN": {"vacuum_step_hafnia_less_silica_eV": -0.98, "slab_gap_eV": 4.052, "highest_filled_state_shares": {"O": 0.95, "Si": 0.01, "Hf": 0.01, "Li": 0.01, "Eu": 0.03}, "lowest_empty_state_shares": {"O": 0.13, "Si": 0.0, "Hf": 0.87, "Li": 0.0, "Eu": 0.0}, "threshold_shift_V": -0.842, "largest_force_left_eV_per_angstrom": 0.195, "dopants": {"Eu": {"effective_coordination_number": 5.3, "oxygen_bond_angstrom": 2.305, "share_of_its_oxygens_on_Si": 0.67, "share_of_its_oxygens_on_Hf": 0.5}, "Li": {"effective_coordination_number": 3.8, "oxygen_bond_angstrom": 2.053, "share_of_its_oxygens_on_Si": 0.57, "share_of_its_oxygens_on_Hf": 0.61}}, "Si_O_Si_bridges": 41, "oxygens_on_one_Si": 14, "O_O_bonds": 0}, "structure_from_the_learned_potentials": {"cell_angstrom": [10.5, 10.5, 28.0], "elements": "O O Si O O O O O O Si Si Si Si O O Si O Si O O O Si Si O O Si O O Si O O O O Si O Si Si O O Si O O O O O O O O Si O O O Si O O O O Si Si Si Si O Si Si O O O O O Si O O Hf O O Hf O Hf Hf O O O Hf Hf O O Hf O Hf O Hf O O O Hf O Hf O O O O O Hf O O O O O O O O O O O O O O O O Hf O O Hf Hf O O O Hf O O Hf Hf O O O Hf O O Hf Hf O Hf Hf Hf O Li Li Eu Li O O Li O Eu Li O Li O", "tags": "11001001010010001110111011101010100111100110100101100101011000010011101021212121212121112222221211111221222211121111211111121122221122221221212211111111111111", "positions_angstrom": [[0.818, 0.318, 14.594], [4.301, 8.371, 9.934], [0.344, 5.976, 6.254], [9.718, 9.804, 5.442], [2.786, 4.48, 9.619], [4.152, 6.838, 7.941], [7.251, 0.693, 5.327], [0.604, 2.755, 13.2], [0.529, 8.757, 7.561], [8.651, 0.172, 10.389], [0.458, 9.596, 8.933], [3.5, 6.407, 6.514], [6.284, 3.486, 11.678], [6.832, 5.11, 6.804], [0.654, 3.058, 7.986], [5.507, 4.121, 6.672], [7.156, 10.413, 9.763], [8.851, 6.564, 13.539], [8.13, 5.477, 9.303], [6.113, 8.684, 7.946], [1.211, 2.602, 10.474], [4.232, 3.696, 9.516], [8.824, 5.098, 10.753], [4.323, 5.068, 6.057], [9.918, 5.578, 14.281], [3.059, 7.814, 13.567], [10.434, 4.775, 10.533], [5.189, 3.599, 8.18], [0.294, 2.05, 9.271], [5.562, 2.706, 5.8], [7.871, 3.826, 11.356], [8.28, 10.356, 7.53], [3.645, 2.011, 12.65], [6.818, 10.139, 8.213], [4.544, 0.043, 5.41], [2.212, 10.228, 15.217], [1.53, 4.2, 10.743], [3.819, 10.412, 11.246], [9.621, 9.464, 9.832], [5.759, 1.071, 5.964], [3.595, 9.379, 7.561], [5.758, 3.906, 13.154], [3.913, 2.153, 9.917], [9.48, 6.137, 7.184], [2.159, 4.756, 12.109], [8.721, 3.647, 7.534], [3.735, 7.748, 5.552], [1.748, 9.22, 9.881], [0.486, 8.895, 5.927], [9.319, 1.669, 9.959], [8.69, 6.226, 11.921], [1.92, 6.02, 6.732], [4.563, 8.34, 8.365], [9.052, 1.52, 14.216], [1.916, 9.595, 5.482], [5.232, 4.324, 10.692], [0.292, 7.362, 5.358], [3.088, 9.05, 10.77], [4.318, 1.438, 11.312], [8.717, 0.44, 6.059], [3.476, 9.358, 5.932], [0.119, 4.393, 5.775], [10.071, 3.192, 6.769], [0.106, 1.842, 14.398], [9.642, 1.796, 6.057], [0.574, 0.648, 8.557], [2.743, 8.045, 11.99], [3.125, 9.338, 14.178], [5.935, 1.881, 11.481], [8.234, 5.179, 7.671], [8.546, 0.182, 11.967], [5.866, 0.78, 7.56], [6.644, 5.941, 21.146], [1.391, 0.963, 17.284], [4.895, 7.054, 20.856], [4.589, 2.614, 14.253], [6.643, 4.568, 22.619], [4.769, 4.659, 18.381], [1.397, 3.277, 22.247], [1.469, 5.942, 16.906], [3.146, 4.568, 22.617], [4.958, 0.29, 17.137], [8.395, 8.527, 22.242], [1.361, 9.794, 18.482], [1.398, 9.782, 20.66], [8.436, 6.026, 17.178], [8.462, 4.509, 18.532], [6.509, 8.999, 14.682], [3.144, 5.941, 21.144], [3.144, 9.818, 22.619], [10.145, 0.694, 21.142], [10.145, 4.57, 22.619], [3.145, 2.127, 22.673], [6.645, 7.377, 22.671], [1.351, 4.778, 18.491], [1.396, 4.532, 20.663], [5.851, 7.256, 15.157], [10.016, 5.905, 19.114], [8.052, 3.013, 17.316], [3.238, 1.002, 15.437], [4.674, 5.835, 16.781], [8.393, 4.532, 20.664], [8.395, 3.277, 22.246], [3.127, 8.501, 18.652], [10.145, 2.129, 22.671], [3.144, 7.377, 22.669], [4.895, 1.806, 20.856], [10.145, 7.38, 22.67], [10.295, 3.452, 18.467], [1.948, 9.112, 16.433], [7.438, 6.266, 14.365], [8.393, 9.782, 20.658], [5.215, 2.868, 17.614], [10.201, 8.605, 18.179], [2.83, 3.469, 18.192], [3.143, 5.881, 18.974], [8.394, 7.057, 20.855], [6.061, 1.541, 15.15], [4.766, 8.305, 16.605], [6.697, 1.455, 17.06], [6.938, 8.427, 18.448], [3.179, 0.533, 19.031], [9.973, 1.765, 17.37], [6.645, 0.691, 21.146], [4.52, 7.066, 13.698], [6.577, 0.542, 19.004], [10.144, 9.82, 22.612], [1.396, 8.527, 22.243], [4.895, 9.779, 20.662], [1.396, 1.809, 20.856], [8.674, 7.496, 18.516], [3.376, 1.689, 17.415], [4.896, 4.53, 20.661], [6.646, 2.127, 22.672], [6.646, 9.818, 22.618], [4.896, 8.525, 22.245], [10.194, 0.592, 19.054], [8.395, 1.808, 20.855], [3.145, 0.692, 21.147], [3.083, 7.213, 17.12], [1.395, 7.057, 20.854], [5.146, 9.408, 18.535], [10.144, 5.942, 21.147], [4.896, 3.276, 22.244], [9.34, 8.076, 13.848], [8.516, 5.055, 15.504], [8.35, 10.268, 18.781], [1.446, 4.562, 14.235], [5.031, 10.103, 15.315], [3.345, 3.79, 15.076], [0.3, 2.767, 15.752], [4.141, 5.256, 12.304], [2.056, 6.891, 14.403], [8.322, 10.009, 14.007], [9.27, 2.128, 12.254], [8.478, 0.479, 16.846], [0.326, 7.271, 15.061], [6.63, 5.376, 19.02]]}, "structure_after_r2SCAN": {"cell_angstrom": [10.5, 10.5, 28.0], "elements": "O O Si O O O O O O Si Si Si Si O O Si O Si O O O Si Si O O Si O O Si O O O O Si O Si Si O O Si O O O O O O O O Si O O O Si O O O O Si Si Si Si O Si Si O O O O O Si O O Hf O O Hf O Hf Hf O O O Hf Hf O O Hf O Hf O Hf O O O Hf O Hf O O O O O Hf O O O O O O O O O O O O O O O O Hf O O Hf Hf O O O Hf O O Hf Hf O O O Hf O O Hf Hf O Hf Hf Hf O Li Li Eu Li O O Li O Eu Li O Li O", "tags": "11001001010010001110111011101010100111100110100101100101011000010011101021212121212121112222221211111221222211121111211111121122221122221221212211111111111111", "positions_angstrom": [[0.54, 0.586, 14.401], [4.312, 8.362, 9.933], [0.344, 5.976, 6.254], [9.718, 9.804, 5.442], [2.732, 4.489, 9.579], [4.152, 6.838, 7.941], [7.251, 0.693, 5.327], [0.531, 3.032, 12.998], [0.529, 8.757, 7.561], [8.644, 0.185, 10.383], [0.458, 9.596, 8.933], [3.5, 6.407, 6.514], [6.185, 3.612, 11.668], [6.832, 5.11, 6.804], [0.654, 3.058, 7.986], [5.507, 4.121, 6.672], [7.144, 10.43, 9.76], [8.793, 6.769, 13.443], [8.102, 5.507, 9.282], [6.113, 8.684, 7.946], [1.213, 2.619, 10.462], [4.176, 3.716, 9.465], [8.788, 5.173, 10.742], [4.323, 5.068, 6.057], [9.834, 5.765, 14.205], [3.052, 8.006, 13.51], [10.384, 4.782, 10.52], [5.189, 3.599, 8.18], [0.295, 2.053, 9.269], [5.562, 2.706, 5.8], [7.785, 3.942, 11.379], [8.28, 10.356, 7.53], [3.507, 2.089, 12.538], [6.818, 10.139, 8.213], [4.544, 0.043, 5.41], [1.956, 10.45, 14.975], [1.483, 4.225, 10.746], [3.834, 10.43, 11.204], [9.613, 9.477, 9.824], [5.759, 1.071, 5.964], [3.595, 9.379, 7.561], [5.576, 4.085, 13.099], [3.896, 2.163, 9.848], [9.48, 6.137, 7.184], [2.166, 4.894, 12.046], [8.721, 3.647, 7.534], [3.735, 7.748, 5.552], [1.753, 9.224, 9.858], [0.486, 8.895, 5.927], [9.303, 1.691, 9.934], [8.682, 6.377, 11.829], [1.92, 6.02, 6.732], [4.563, 8.34, 8.365], [8.855, 1.931, 13.979], [1.916, 9.595, 5.482], [5.162, 4.401, 10.62], [0.292, 7.362, 5.358], [3.092, 9.066, 10.738], [4.264, 1.481, 11.263], [8.717, 0.44, 6.059], [3.476, 9.358, 5.932], [0.119, 4.393, 5.775], [10.071, 3.192, 6.769], [-0.08, 2.158, 14.162], [9.642, 1.796, 6.057], [0.574, 0.648, 8.557], [2.73, 8.014, 11.918], [2.84, 9.571, 13.912], [5.859, 1.992, 11.511], [8.234, 5.179, 7.671], [8.528, 0.252, 11.953], [5.866, 0.78, 7.56], [6.436, 6.247, 20.861], [1.199, 1.255, 17.019], [4.687, 7.361, 20.57], [4.436, 2.736, 14.128], [6.434, 4.874, 22.333], [4.56, 4.932, 18.152], [1.188, 3.584, 21.961], [1.247, 6.162, 16.654], [2.938, 4.874, 22.332], [4.746, 0.625, 16.927], [8.187, 8.834, 21.957], [1.168, 10.102, 18.212], [1.189, 10.089, 20.374], [8.148, 6.348, 16.919], [8.253, 4.83, 18.256], [6.516, 9.207, 14.796], [2.935, 6.247, 20.859], [2.936, 10.124, 22.333], [9.937, 1.001, 20.857], [9.936, 4.877, 22.334], [2.937, 2.434, 22.388], [6.437, 7.683, 22.386], [1.16, 5.043, 18.262], [1.188, 4.838, 20.377], [5.843, 7.458, 15.16], [9.792, 6.216, 18.829], [7.871, 3.319, 17.044], [3.041, 1.146, 15.201], [4.532, 6.13, 16.558], [8.185, 4.839, 20.378], [8.187, 3.583, 21.961], [2.87, 8.8, 18.358], [9.937, 2.435, 22.385], [2.936, 7.683, 22.384], [4.687, 2.112, 20.571], [9.937, 7.686, 22.385], [10.09, 3.767, 18.204], [1.636, 9.343, 16.175], [7.343, 6.478, 14.19], [8.185, 10.088, 20.373], [5.062, 3.175, 17.383], [9.94, 8.94, 17.991], [2.652, 3.757, 18.023], [2.939, 6.189, 18.696], [8.186, 7.363, 20.57], [5.905, 1.702, 14.946], [4.516, 8.608, 16.388], [6.509, 1.749, 16.869], [6.666, 8.708, 18.209], [2.963, 0.844, 18.75], [9.795, 2.086, 17.128], [6.436, 0.998, 20.86], [4.562, 7.413, 13.662], [6.415, 0.849, 18.738], [9.936, 10.127, 22.327], [1.188, 8.834, 21.957], [4.686, 10.085, 20.376], [1.188, 2.115, 20.57], [8.42, 7.811, 18.275], [3.173, 2.038, 17.084], [4.688, 4.836, 20.375], [6.437, 2.433, 22.387], [6.437, 10.124, 22.332], [4.687, 8.831, 21.959], [9.996, 0.926, 18.787], [8.186, 2.114, 20.569], [2.936, 0.998, 20.861], [2.872, 7.469, 16.823], [1.186, 7.363, 20.568], [4.863, 9.708, 18.267], [9.936, 6.249, 20.861], [4.688, 3.582, 21.959], [9.33, 8.256, 13.789], [8.339, 5.154, 15.284], [8.203, 10.564, 18.497], [1.378, 4.773, 14.224], [4.894, 10.276, 15.187], [3.198, 3.705, 15.231], [0.151, 3.06, 15.531], [4.026, 5.524, 11.94], [2.152, 7.098, 14.49], [8.334, 10.249, 14.109], [8.98, 2.278, 12.052], [8.317, 0.786, 16.561], [0.246, 7.448, 15.074], [6.422, 5.656, 18.769]]}, "run_times": ["melt and quench of 2 cells with the learned potential PET-MAD, 64 runs (158 atoms): 2,385 to 8,023 s each on 4 vCPUs (AMD EPYC, Intel Xeon).", "r²SCAN relaxation in VASP, 128 runs (158 atoms): 841 to 3,343 s each on 16 vCPUs (AMD EPYC, Intel Xeon).", "HSE06 single point in VASP, 4 runs (158 atoms): 1,158 to 1,667 s each on 16 vCPUs (AMD EPYC, Intel Xeon)."]}